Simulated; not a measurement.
{"formula": "Ba8RhCu2", "space_group": "C2/m", "property": "electric field gradients and quadrupole couplings", "method": {"name": "r²SCAN+rVV10", "program": "dft", "known_error": "In our tests on 74 crystals, none a known magnet or with a U, 83 quadrupole couplings lay typically 10% from the measured ones, but small ones can be far off, and in four salts with nearly degenerate d orbitals Fe's Mössbauer splittings were mostly 1.6 to 3 times too large."}, "notes": ["The gradients are for atoms at rest. Vzz is the tensor's principal value of largest size. A coupling is the size of eQVzz/h, for the isotope's tabulated quadrupole moment Q (Stone, IAEA, INDC(NDS)-0833, 2021). A site's number counts its element's sites in the structure's order.", "The gradients are those of the magnetic state, whose order, uneven filling of the orbitals or slight distortion can give a site a gradient or an asymmetry that the structure's symmetry forbids. Where it makes a site's atoms differ, the largest is given. An NQR line leaves out the hyperfine field of that order, which would split it.", "The remaining notes are on the crystal's structure and ground state.", "r²SCAN+rVV10 can give a metal moments that are too large, or that the real one lacks, and can choose the wrong order."], "caution": "Some of these results are doubtful; see the notes after them.", "values": {"sites": {"Ba1": {"Vzz_1e21_V_per_m2": -2.16, "asymmetry": 0.17, "isotope": "137Ba", "quadrupole_coupling_size_MHz": 12.3, "highest_NQR_line_MHz": 6.18}, "Ba2": {"Vzz_1e21_V_per_m2": 5.75, "asymmetry": 0.16, "isotope": "137Ba", "quadrupole_coupling_size_MHz": 32.8, "highest_NQR_line_MHz": 16.5}, "Ba3": {"Vzz_1e21_V_per_m2": -3.77, "asymmetry": 0.66, "isotope": "137Ba", "quadrupole_coupling_size_MHz": 21.5, "highest_NQR_line_MHz": 11.5}, "Rh": {"Vzz_1e21_V_per_m2": null}, "Cu": {"Vzz_1e21_V_per_m2": 3.71, "asymmetry": 0.37, "Vzz_axis": "at 88° to its shortest bond (to Cu)", "isotope": "63Cu", "quadrupole_coupling_size_MHz": 19.7, "highest_NQR_line_MHz": 10.1}}}, "structure": {"cell": {"a": 14.843, "b": 8.509, "c": 8.399, "beta": 91.19}, "sites": [["Ba", "4i", 0.1956, 0, 0.8898], ["Ba", "4i", 0.2846, 0, 0.4072], ["Ba", "8j", 0.0358, 0.2451, 0.2467], ["Rh", "2a", 0, 0, 0], ["Cu", "4i", 0.0792, 0, 0.5399]], "relaxed_in": "r²SCAN+rVV10", "starting_structure": "a calculated one from the Alexandria database"}, "ground_state": {"method": "r²SCAN+rVV10", "program": "dft", "energy_above_hull_meV_per_atom": 60, "magnetic_order": "ferromagnetic", "kind_of_order_is_decided_in_this_method": false}, "notes_on_the_results": {"notes": ["In 10²¹ V/m², Vzz comes out as −2.35 (asymmetry 0.33) at Rh. That isn't given as a value, since it changes much with the k-points.", "By Löwdin's projections, Cu's d orbitals hold 9.79 electrons, and dxy + dx²−y² − (dxz + dyz)/2 − dz² is 0.00, with z along the axis of Vzz. These counts move charge from anions to cations, so they compare only between sites with like neighbours, and to about 0.03 electron. A positive imbalance makes Vzz more positive, but uneven p orbitals, which aren't counted, often outweigh it.", "At Ba1, Ba2 and Ba3, a coarser mesh of k-points may change the gradient by up to a quarter, or by 0.04 × 10²¹ V/m² where it is small.", "The remaining notes are on the crystal's structure and ground state.", "The magnetic order is undecided, since no order with opposed spins was tried."]}, "run_times": {"this_property": ["r²SCAN+rVV10 single point with electric field gradients, 2 runs (11 atoms, spin-polarised): 9.3 min (432 k-points) and 9.3 min (180 k-points) on 16 vCPUs (AMD EPYC).", "r²SCAN+rVV10 single point (11 atoms, 180 k-points, spin-polarised): 13 min on 16 vCPUs (AMD EPYC).", "Together these used 8.4 vCPU-hours."]}}